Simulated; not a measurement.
{"formula": "Sc5TiRu6", "space_group": "Cmmm", "property": "orbital make-up of the electronic states", "method": {"name": "r²SCAN, with Löwdin's projections of the states", "program": "our DFT code", "known_error": "In our tests on 61 crystals, our DFT code and VASP agreed within 0.05 eV on a centre and 1 point on a share nine times in ten, but another choice of orbitals often changes a share by 10 to 60% of itself, and typically moves a centre by 0.1 eV, or by 0.3 for an early metal's d and 0.7 for a metal's p."}, "notes": ["Our DFT code projects the states on free atoms' orbitals, made orthogonal by Löwdin's method, and our own script averages over energy, so counts and shares are approximate.", "A shell's centre is the mean energy of the middle 80% of its filled states, over all its element's atoms, and its marks are the means around their 10% and 90% points. Its count includes its share of the bonds, so a formally empty shell has one too.", "Energies are from the Fermi level, and states are counted down to −12 eV, or −17 for Sc 3d and Ti 3d. A shell may have gaps between its marks, so its centre is a mean and needn't be a level. Weight in a distant band can pull a mark far out, and the centre too.", "Densities of states are of both spins, and are converged to about 5%, except beside narrow peaks and in dips. Those at the Fermi level are averaged over about 0.1 eV, so beside a steep edge they take in its tail.", "The rest of the states lies in shells that aren't named, such as most elements' outer s, or in no orbital, as between the atoms. Most metals' empty p shells aren't projected on, so their neighbours' counts and shares take in part of that weight.", "The d shell of Sc is wide enough to take in part of the neighbours' states, so its weight in the filled states and at the Fermi level can be too high."], "values": {"filled_shells": {"Sc 3d": {"electrons_per_atom": 1.8, "centre_eV": -1.86, "lower_mark_eV": -3.3, "upper_mark_eV": -0.4}, "Ti 3d": {"electrons_per_atom": 2.7, "centre_eV": -1.97, "lower_mark_eV": -3.3, "upper_mark_eV": -0.5}, "Ru 4d": {"electrons_per_atom": 7.5, "centre_eV": -1.79, "lower_mark_eV": -3.2, "upper_mark_eV": -0.5}}, "states_at_the_fermi_level_per_eV_per_atom": 0.71, "mean_states_per_eV_per_atom_in_ranges_from_the_fermi_level": {"−1.5 to 0 eV": 1.41, "−0.3 to 0 eV": 0.99, "0 to 0.3 eV": 0.56, "0 to 1.5 eV": 0.3}, "shares_at_the_fermi_level_percent": {"Ru 4d": 44, "Sc 3d": 26, "Ti 3d": 8, "the rest": 22}, "states_at_the_fermi_level_per_eV_per_atom_of_its_element": {"Sc 3d": 0.45, "Ti 3d": 0.67, "Ru 4d": 0.63}}, "structure": {"cell": {"a": 4.482, "b": 13.439, "c": 6.348}, "sites": [["Sc", "2a", 0, 0, 0], ["Sc", "4i", 0, 0.3335, 0], ["Sc", "4j", 0, 0.3337, 0.5], ["Ti", "2d", 0, 0, 0.5], ["Ru", "4l", 0, 0.5, 0.2591], ["Ru", "8n", 0, 0.1625, 0.2549]], "relaxed_in": "r²SCAN", "starting_structure": "a calculated one from the Alexandria database"}, "ground_state": {"method": "r²SCAN", "program": "our DFT code", "energy_above_hull_meV_per_atom": 7, "magnetic_order": "none"}, "repeats": [{"of": "the analysis of the shells", "report": ["Our own script projected VASP's r²SCAN states of our DFT code's structure on free atoms' orbitals, made orthogonal by Löwdin's method, so counts and shares are approximate.", "Filled states per atom, of the shells that this analysis covers, with their centre, and in brackets their mean energies around the 10% and the 90% mark: Sc 3d, 1.8 electrons at −1.86 eV (−3.33 to −0.41); Ti 3d, 2.7 electrons at −1.96 eV (−3.33 to −0.46); Ru 4d, 7.5 electrons at −1.79 eV (−3.19 to −0.53).", "Energies are from the Fermi level, and states are counted down to −12 eV, or −17 for Sc 3d and Ti 3d. A shell may have gaps between its marks, and a little weight in a distant band can pull either one far out. The d shell of Sc is wide enough to take in part of its neighbours' states, so its count can be too high."]}, {"of": "the analysis of the Fermi level", "report": ["Our own script projected VASP's r²SCAN states of our DFT code's structure on free atoms' orbitals, made orthogonal by Löwdin's method, so counts and shares are approximate.", "States at the Fermi level, per eV and per atom of each element: Sc 3d 0.463, Ti 3d 0.690 and Ru 4d 0.655. So the states there are 26% Sc 3d, 8% Ti 3d, 44% Ru 4d and 22% in other orbitals. The d shell of Sc is wide enough to take in part of its neighbours' states, so its share can be too high.", "All the states, of both spins, per eV and atom: 0.736 at the Fermi level. Below it they average 1.001 over 0.3 eV and 1.419 over 1.5 eV, and above it 0.564 and 0.299.", "Within 1.5 eV of the Fermi level, and averaged over about 0.1 eV, that density is highest (1.87) at −0.90 eV. It is lowest (0.15) at +1.30 eV."]}], "notes_on_the_results": {"notes": ["Within 1.5 eV of the Fermi level the density of states, per eV and atom and averaged over about 0.1 eV, is highest (1.87) at −0.90 eV. Within 1.5 eV of the Fermi level it is lowest (0.15) at +1.30 eV."]}, "run_times": {"this_property": ["Our DFT code, r²SCAN single point with density of states (12 atoms, 384 k-points, 2,816-point k-mesh for the density of states): 50 s on 16 vCPUs (AMD EPYC)."]}}